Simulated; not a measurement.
{"series": "Knocking F off fluorinated monoclinic ZrO₂(-111), with 18.0 F per nm², from atom 129", "what_changes": "the kick's angle from the normal, at one azimuth", "about": "These values are gathered from the members' own records, and the series may have further members that aren't given here. A pair of members is compared in the methods that have both. The methods disagree on it if two put it in opposite orders, each by more than any stated margin, and it's otherwise too close to tell if one is within that margin. Signs are counted likewise. A percentage is null where the mean size is within the margin. Agreement between methods doesn't show that they're right.", "quantities": [{"quantity": "the least kick that takes it off, in eV", "methods_and_checks": ["Molecular dynamics in r²SCAN in VASP, on few k-points, with each threshold found to within 3%. Where surfaces are compared, each has one site, chosen for its few bonds to the host, and beside a foreign atom if any is. It needn't be the easiest site. A group's atoms all get the same velocity, and the threshold for a recoil of just one of them could be quite different. A sample was searched again in other functionals. Three thresholds in r²SCAN were checked against electron-beam damage. A threshold's largest part is the energy to free an atom, which was checked by 24 elements' cohesive energies, without zero-point or spin–orbit terms. In r²SCAN those are a mean of 0.36 eV (6%) off, and the differences between elements 0.51 eV (25%), of which 94% have the right sign. The three thresholds meet the marks that were set beforehand, and those differences miss theirs, of 20%. Neither check has a surface of this sort, so it's unchecked."], "members": [{"member": "0°", "r²SCAN": 7.08}, {"member": "25°", "note": "After a weaker kick it comes back while moving fast sideways, and might then bounce off.", "r²SCAN": 8.38}, {"member": "50°", "note": "After a weaker kick it comes back while moving fast sideways, and might then bounce off.", "r²SCAN": 12.4}]}, {"quantity": "the frozen removal energy, in eV", "methods_and_checks": ["In VASP, on few k-points. The energy to take the kicked atoms far away with every atom frozen, theirs and the slab's, as single points on the r²SCAN structure. The slab and the free atoms are each neutral, and each the lowest that a few starting spins led to. The other methods start from r²SCAN's electronic states, and only rVV10 has long-range dispersion. Nothing relaxes, so it's more than a desorption energy. It can't be measured."], "members": [{"member": "0°", "r²SCAN": 6.61, "r²SCAN+rVV10": 6.68, "PBEsol": 6.95, "RPBE": 6.31, "HSE06": 6.37}, {"member": "25°", "r²SCAN": 6.61, "r²SCAN+rVV10": 6.68, "PBEsol": 6.95, "RPBE": 6.31, "HSE06": 6.37}, {"member": "50°", "r²SCAN": 6.61, "r²SCAN+rVV10": 6.68, "PBEsol": 6.95, "RPBE": 6.31, "HSE06": 6.37}], "agreement": {"margin": 0.1, "all methods": {"on_each_member's_sign": {"agree": 3, "disagree": 0}, "on_each_pair's_order": {"agree": 0, "disagree": 0, "too_close_to_tell": 3}}, "r²SCAN+rVV10 against r²SCAN": {"on_each_member's_sign": {"agree": 3, "disagree": 0}, "on_each_pair's_order": {"agree": 0, "disagree": 0, "too_close_to_tell": 3}, "mean_difference": 0.07, "mean_absolute_difference_as_percent_of_the_mean_size": 1.1, "mean_absolute_difference_in_changes_between_members_as_percent_of_their_mean_size": null}, "PBEsol against r²SCAN": {"on_each_member's_sign": {"agree": 3, "disagree": 0}, "on_each_pair's_order": {"agree": 0, "disagree": 0, "too_close_to_tell": 3}, "mean_difference": 0.34, "mean_absolute_difference_as_percent_of_the_mean_size": 5.1, "mean_absolute_difference_in_changes_between_members_as_percent_of_their_mean_size": null}, "RPBE against r²SCAN": {"on_each_member's_sign": {"agree": 3, "disagree": 0}, "on_each_pair's_order": {"agree": 0, "disagree": 0, "too_close_to_tell": 3}, "mean_difference": -0.3, "mean_absolute_difference_as_percent_of_the_mean_size": 4.5, "mean_absolute_difference_in_changes_between_members_as_percent_of_their_mean_size": null}, "HSE06 against r²SCAN": {"on_each_member's_sign": {"agree": 3, "disagree": 0}, "on_each_pair's_order": {"agree": 0, "disagree": 0, "too_close_to_tell": 3}, "mean_difference": -0.24, "mean_absolute_difference_as_percent_of_the_mean_size": 3.6, "mean_absolute_difference_in_changes_between_members_as_percent_of_their_mean_size": null}}}]}